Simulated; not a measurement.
{"formula": "La2Ir5Cu5", "space_group": "Pmmm", "property": "Mössbauer parameters", "of": {"nucleus": "193Ir"}, "method": {"name": "r²SCAN", "program": "dft", "known_error": "These runs use's own PAW data, which differ from the ground state's."}, "notes": ["Spin–orbit coupling is left out, which can move the gradients at and beside Ir. In our tests it moved some heavy elements' by next to nothing, and Bi's in Bi₂Se₃ by over half."], "values": {"sites": {"Ir1": {"isomer_shift_mm_per_s": 1.03, "quadrupole_splitting_mm_per_s": -3.64, "Vzz_1e21_V_per_m2": -23.3, "asymmetry": 0.28, "Vzz_axis": "along c"}, "Ir2": {"isomer_shift_mm_per_s": 0.92, "quadrupole_splitting_mm_per_s": -4.06, "Vzz_1e21_V_per_m2": -25.6, "asymmetry": 0.41, "Vzz_axis": "at 53° to its shortest bond (to Cu)"}}, "mean_isomer_shift_mm_per_s": 0.94}, "structure": {"cell": {"a": 4.072, "b": 5.355, "c": 9.037}, "sites": [["La", "1a", 0, 0, 0], ["La", "1g", 0, 0.5, 0.5], ["Ir", "1d", 0.5, 0, 0.5], ["Ir", "4v", 0.5, 0.2538, 0.2478], ["Cu", "1f", 0.5, 0.5, 0], ["Cu", "2q", 0, 0, 0.332], ["Cu", "2r", 0, 0.5, 0.1657]], "relaxed_in": "r²SCAN", "starting_structure": "a calculated one from the Alexandria database"}, "ground_state": {"method": "r²SCAN", "program": "dft", "energy_above_hull_meV_per_atom": 19, "magnetic_order": "none"}, "notes_on_the_results": {"notes": ["The parameters are for atoms at rest. Velocities are for the γ ray of 73 keV. The splitting has the sign of eQVzz, for the ground level's tabulated quadrupole moment Q of +751 mb (Stone, IAEA, INDC(NDS)-0833, 2021). A site's number counts its element's sites in the structure's order.", "By Löwdin's projections in the DFT code, Ir1's d orbitals hold 8.05 electrons, and dxy + dx²−y² − (dxz + dyz)/2 − dz² is +0.32, with z along the axis of Vzz; Ir2's d orbitals hold 8.13 electrons, and dxy + dx²−y² − (dxz + dyz)/2 − dz² is +0.26, with z along the axis of Vzz. These counts move charge from anions to cations, so they compare only between sites with like neighbours, and to about 0.03 electron. A positive imbalance makes Vzz more positive, but uneven p orbitals, which aren't counted, often outweigh it.", "The isomer shift is against Ir metal, from the density at the nucleus by a straight line that is fitted to the measured shifts of 7 sites. So few sites make the known error itself unsure, and five of them are complex ions, which we calculated in salts of our own choice."]}, "run_times": {"this_property": ["r²SCAN single point with electric field gradients (12 atoms, 960 k-points): 79 s on 4 vCPUs (Intel Xeon).", "r²SCAN single point with electric field gradients on a coarser k-mesh as a check (12 atoms, 432 k-points): 1.8 min on 4 vCPUs (Intel Xeon).", "r²SCAN single point (12 atoms, 432 k-points): 56 s on 4 vCPUs (AMD EPYC).", "Together these used 16 vCPU-minutes."]}}